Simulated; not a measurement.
{"formula": "In3O3N", "space_group": "Ima2", "property": "plasma frequency and Fermi velocity", "method": {"name": "r²SCAN", "program": "The DFT code and BoltzTraP2 26.3.1", "known_error": "In our tests on 28 metals, its plasma frequencies missed the measured ones by 13% in the median and were mostly too high, most of all in the magnets Fe and FeSn, at 1.7 and 2.6 times the measured."}, "caution": "Some of these results are doubtful; see the notes after them.", "structure": {"cell": {"a": 6.48, "b": 9.129, "c": 6.505}, "sites": [["In", "4a", 0, 0, 0], ["In", "4b", 0.25, 0.1161, 0.4782], ["In", "4b", 0.25, 0.7467, 0.7425], ["O", "4b", 0.25, 0.5125, 0.2551], ["O", "8c", 0.0137, 0.7458, 0.489], ["N", "4b", 0.25, 0.5135, 0.7159]], "relaxed_in": "r²SCAN", "starting_structure": "a calculated one from the Materials Project"}, "values": {"plasma_frequency_eV": null, "rms_fermi_velocity_1e5_m_per_s": null, "resistivity_times_mean_free_path_1e-16_ohm_m2": null}, "ground_state": {"method": "r²SCAN", "program": "dft", "energy_above_hull_meV_per_atom": 63, "magnetic_order": "none"}, "notes_on_the_results": {"notes": ["BoltzTraP2 interpolated the bands from 3375 irreducible k-points. The sums over the Fermi surface are at 300 K, without spin–orbit coupling. The plasma frequency is Drude's, unscreened. All electrons are taken to have one mean free path λ, which isn't calculated. Correlations that make electrons heavier are left out. The figures below failed a check, so they are only a guide, and aren't given as values.", "The plasma frequency is 0.45 eV along a, 0.28 along c and 0.28 along b, with a root mean square of 0.34. The root-mean-square velocity is 2.67 × 10⁵ m/s. On their own k-mesh, these sums have 0.009 states per eV and atom at the Fermi level.", "The resistivity times λ is 723 × 10⁻¹⁶ Ω m² along a, 3000 along b and 3000 along c, with a harmonic mean of 1500. A product of over 999 isn't given as a value, since it is only rough, and the k-mesh's noise can make it far too low.", "With under 0.02 states per eV and atom at the Fermi level the sums are unsure, since the k-meshes may miss or misjudge such small pockets of carriers. The valence and conduction bands overlap by next to nothing, if at all, so the number of carriers depends strongly on the temperature.", "The remaining notes are on the crystal's structure and ground state.", "Another structure of this formula, one from the Materials Project in space group R-3m, lies 22 meV per atom below the crystal.", "The ground state's bands, in r²SCAN, touch or overlap only slightly, and that functional can close a real gap."]}, "run_times": {"this_property": ["r²SCAN single point with band energies, 10 runs (14 atoms, 6×6×6 k-mesh): from 13 s (bands at 64 k-points) to 61 s (bands at 1,687 k-points) on 16 vCPUs (AMD EPYC), summing to 5.4 min.", "BoltzTraP2, band interpolation and Boltzmann transport, 4 runs (14 atoms, 2 bands): from 3 s (64 irreducible k-points) to 8 s (1,166 irreducible k-points) on 4 vCPUs (Intel Xeon), summing to 17 s.", "BoltzTraP2, band interpolation and Boltzmann transport (14 atoms, 2 bands, 3,375 irreducible k-points): 31 s on 32 vCPUs (AMD EPYC).", "Together these used 1.7 vCPU-hours."]}}